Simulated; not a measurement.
{"material": "amorphous Sr₀.₇Hf₀.₃O₁.₃ on monolayer MoS₂", "family": "amorphous insulators on monolayer channels", "design": {"channel": "MoS2", "host": "Sr", "guest": "Hf", "share": 0.3, "nitrogen": 0}, "what": "one periodic stack of amorphous Sr₀.₇Hf₀.₃O₁.₃ and monolayer MoS₂, with two interfaces", "formula": "Hf14Mo12Sr33H8O65S24", "method": "A stack is periodic, with one perfect trigonal prismatic sheet of 12 formula units between the two faces of a film of the insulator. The film was melted and quenched alone by the learned potential PET-MAD, with every mass set to 25 u, and four hydrogens on each face, which extra anions balance (two H₂O in an oxide). Restraints kept it within 21 Å, the anions apart, and each hydrogen on an anion near its face. That potential, with D3's dispersion, laid the sheet on the film and set the stack's height. Then r²SCAN+rVV10 relaxed its atoms for up to about eight steps at Γ, and r²SCAN at one other k-point lined up the sheet and the film's middle by the potentials at their atoms. The insulator's edges are medians over 6 cells of the glass alone, which PET-MAD quenched and r²SCAN relaxed. They are from PBE0 with 1/ε∞ of exact exchange, in one snapshot of PET-MAD's zero-point and 300 K vibrations. The sheet is cut from the 2H crystal, as r²SCAN+rVV10 relaxes that. Its edges are the free sheet's in HSE06, each moved as spin–orbit coupling moves r²SCAN's. The code is our DFT code, but for the crystal, the spin–orbit shifts and the glass's ε∞, which are VASP's.", "check_against_measurements": {"summary": "This method failed its check, against 20 barriers for holes by photoemission on MoS₂ and WS₂ of one or more layers. A change of insulator was 1.31 eV off (root mean square), where 0.5 was allowed and predicting no change gives 1.28. The values were 1.0 eV off, and the worst, one each of TiO₂ and ZnO, 2.5 eV. Three changes of channel on silica were 0.95 eV off, against 0.57. Six conduction edges by internal photoemission were from 0.4 eV too low to 1.4 eV too high. These figures are from before hydrogen was tethered to the anions in the melt. The channel's gap, which the barrier for electrons subtracts, is unchecked, as are the density, the permittivity and the bonds.", "properties": {}}, "caveats": ["The barriers rest on the dipoles of the film's faces, which the potential and the assumed amount of hydrogen set, and the standard errors leave that out. The potential feels no long-range field, and nothing keeps a film unpolarised. So a stack's barriers are for the film's middle, between faces whose own can differ by 2 eV. An insulator that is grown on a sheet may meet it quite differently, and its screening of the sheet's gap isn't included.", "A stack has a gap if r²SCAN gives it over 0.3 eV at its one k-point. The others are averaged in, and the mean is unsound if they are the majority.", "By our own rule, a cell is partly crystallised if its cations' strongest Bragg peak is over half a perfect crystal's. Glassy ones have 0.15 to 0.4 of it, and some lie between.", "The hybrid's gaps of these glasses can miss those of real films by about 2 eV either way. Silica's is 9.9 eV against a measured 8.9 (Afanas'ev and Stesmans, 2000).", "The quick quench leaves defects in some films, such as molecules of water, or silicon with under four anions."], "this_stack": {"electron_barrier_ev": null, "hole_barrier_ev": null, "r2scan_gap_at_one_k_point_ev": 0.108}, "mean_of_all_stacks": {"electron_barrier_ev": null, "hole_barrier_ev": null, "percent_with_a_gap": 25.0}, "partly_crystallised": false, "strongest_bragg_peak_of_the_cations": 0.396, "closest_pair_across_without_hydrogen": {"atoms": "S–O", "angstrom": 2.95}, "hydrogens_on_no_anion": 0, "quench_ps": 14.7, "structure_from_learned_potential": {"lattice_angstrom": [[11.0, 0.0, 0.0], [-5.5, 9.526, 0.0], [0.0, 0.0, 25.82]], "sites_fractional": [["Mo", 0.1885, 0.6629, 0.047], ["S", 0.8563, 0.329, 0.9875], ["S", 0.8552, 0.3309, 0.1069], ["Mo", 0.3576, 0.998, 0.0474], ["S", 0.0205, 0.6631, 0.9871], ["S", 0.0219, 0.6634, 0.1073], ["Mo", 0.189, 0.1668, 0.0494], ["S", 0.8561, 0.8333, 0.9874], ["S", 0.8554, 0.8311, 0.1086], ["Mo", 0.3556, 0.4989, 0.0474], ["S", 0.0227, 0.1643, 0.9889], ["S", 0.021, 0.1651, 0.1093], ["Mo", 0.5239, 0.8309, 0.0476], ["S", 0.1882, 0.496, 0.9871], ["S", 0.1894, 0.4988, 0.1079], ["Mo", 0.5224, 0.3312, 0.0466], ["S", 0.189, 0.0017, 0.9898], ["S", 0.1889, 0.9955, 0.1076], ["Mo", 0.6893, 0.6653, 0.0473], ["S", 0.3535, 0.3307, 0.9877], ["S", 0.3594, 0.336, 0.1078], ["Mo", 0.8549, 0.9978, 0.0485], ["S", 0.5223, 0.6641, 0.987], ["S", 0.5222, 0.6647, 0.1077], ["Mo", 0.6885, 0.1631, 0.0472], ["S", 0.3581, 0.8307, 0.9875], ["S", 0.3555, 0.8295, 0.1069], ["Mo", 0.8559, 0.4969, 0.0468], ["S", 0.523, 0.1644, 0.9866], ["S", 0.5233, 0.1656, 0.1074], ["Mo", 0.0202, 0.8298, 0.0477], ["S", 0.6901, 0.4985, 0.9869], ["S", 0.6898, 0.4971, 0.106], ["Mo", 0.023, 0.3313, 0.0482], ["S", 0.6901, 0.997, 0.9875], ["S", 0.6876, 0.998, 0.1082], ["O", 0.7657, 0.8033, 0.5241], ["Sr", 0.5991, 0.5718, 0.5678], ["Sr", 0.4871, 0.4631, 0.6988], ["O", 0.1129, 0.9246, 0.2827], ["O", 0.9423, 0.8648, 0.6827], ["O", 0.8561, 0.5327, 0.4913], ["O", 0.5354, 0.2411, 0.2678], ["Sr", 0.4365, 0.9835, 0.8666], ["Sr", 0.0176, 0.1299, 0.2483], ["O", 0.8889, 0.2523, 0.762], ["O", 0.4932, 0.5252, 0.3357], ["O", 0.8268, 0.3125, 0.3424], ["O", 0.7984, 0.0547, 0.6656], ["Hf", 0.7151, 0.9283, 0.4847], ["Sr", 0.2489, 0.5859, 0.6361], ["O", 0.9765, 0.43, 0.6472], ["Hf", 0.3067, 0.5009, 0.8062], ["O", 0.8895, 0.7824, 0.8391], ["Sr", 0.8797, 0.7229, 0.2833], ["Sr", 0.6176, 0.0642, 0.277], ["O", 0.3826, 0.4797, 0.6208], ["O", 0.1683, 0.1152, 0.5437], ["O", 0.9458, 0.6311, 0.7623], ["Hf", 0.2465, 0.2867, 0.5936], ["O", 0.2133, 0.7394, 0.6998], ["Sr", 0.2044, 0.7485, 0.2864], ["Sr", 0.0419, 0.4895, 0.7357], ["O", 0.2246, 0.9736, 0.4615], ["O", 0.3132, 0.5696, 0.7348], ["Sr", 0.3602, 0.596, 0.4976], ["Sr", 0.4391, 0.9716, 0.4176], ["Sr", 0.0481, 0.2472, 0.4869], ["O", 0.3532, 0.1486, 0.8538], ["O", 0.0004, 0.1866, 0.3394], ["Sr", 0.063, 0.6278, 0.8528], ["O", 0.2232, 0.2369, 0.4308], ["Sr", 0.4036, 0.4228, 0.2498], ["Hf", 0.8328, 0.1505, 0.3807], ["Sr", 0.7366, 0.3816, 0.2129], ["O", 0.3731, 0.3786, 0.5237], ["O", 0.5797, 0.9946, 0.5022], ["Hf", 0.9899, 0.3978, 0.2865], ["Sr", 0.0423, 0.5563, 0.5445], ["Sr", 0.6952, 0.5085, 0.8085], ["O", 0.3229, 0.7301, 0.5629], ["O", 0.643, 0.4382, 0.6328], ["O", 0.8473, 0.2381, 0.2398], ["O", 0.5632, 0.8582, 0.73], ["O", 0.7181, 0.6717, 0.7349], ["Hf", 0.8805, 0.2351, 0.8372], ["O", 0.5632, 0.7651, 0.4474], ["Sr", 0.7103, 0.8655, 0.8397], ["Sr", 0.2428, 0.4046, 0.3615], ["O", 0.3797, 0.9444, 0.2272], ["Hf", 0.3221, 0.0822, 0.2761], ["O", 0.0523, 0.7779, 0.5896], ["O", 0.4649, 0.0378, 0.6518], ["O", 0.1028, 0.4262, 0.8293], ["O", 0.0715, 0.1886, 0.6417], ["O", 0.4964, 0.583, 0.8351], ["Sr", 0.0896, 0.0107, 0.8738], ["Sr", 0.6864, 0.2596, 0.5022], ["O", 0.6664, 0.5673, 0.2243], ["Hf", 0.9367, 0.8133, 0.7638], ["O", 0.142, 0.5077, 0.4642], ["Sr", 0.2794, 0.9185, 0.5472], ["O", 0.8663, 0.0069, 0.4302], ["Sr", 0.2102, 0.9484, 0.6719], ["O", 0.7191, 0.225, 0.6001], ["O", 0.1254, 0.5449, 0.3402], ["O", 0.2882, 0.3143, 0.7758], ["Hf", 0.731, 0.8509, 0.6971], ["Sr", 0.0378, 0.1528, 0.733], ["O", 0.2965, 0.2135, 0.3208], ["Sr", 0.924, 0.7686, 0.4686], ["Hf", 0.3275, 0.192, 0.4822], ["O", 0.9409, 0.1069, 0.8608], ["O", 0.5388, 0.4029, 0.8859], ["Hf", 0.3653, 0.795, 0.7498], ["Hf", 0.3508, 0.1625, 0.7802], ["O", 0.6445, 0.9962, 0.3632], ["O", 0.1882, 0.8535, 0.8911], ["O", 0.3136, 0.7134, 0.82], ["O", 0.4586, 0.1793, 0.5488], ["O", 0.1607, 0.3882, 0.2617], ["O", 0.6776, 0.0824, 0.8362], ["Sr", 0.6594, 0.7653, 0.364], ["Sr", 0.9628, 0.4997, 0.4111], ["Sr", 0.542, 0.3393, 0.3572], ["Sr", 0.8807, 0.613, 0.6571], ["O", 0.1382, 0.9984, 0.7664], ["Hf", 0.914, 0.2311, 0.6144], ["Hf", 0.5326, 0.2267, 0.619], ["O", 0.9585, 0.549, 0.2562], ["O", 0.371, 0.9772, 0.329], ["O", 0.7791, 0.8915, 0.2717], ["Sr", 0.5879, 0.9451, 0.5982], ["O", 0.8811, 0.7468, 0.3762], ["O", 0.1027, 0.3633, 0.5707], ["O", 0.3441, 0.2135, 0.6464], ["O", 0.8514, 0.0924, 0.5515], ["O", 0.8547, 0.2537, 0.4449], ["O", 0.4969, 0.2211, 0.4397], ["O", 0.3933, 0.9886, 0.7701], ["Sr", 0.9437, 0.942, 0.5908], ["O", 0.5429, 0.2947, 0.7542], ["O", 0.6558, 0.7625, 0.6297], ["Sr", 0.6446, 0.121, 0.7333], ["O", 0.8348, 0.4005, 0.8627], ["O", 0.2589, 0.1747, 0.2143], ["Sr", 0.0945, 0.025, 0.3756], ["O", 0.8465, 0.9413, 0.7649], ["H", 0.7226, 0.8363, 0.243], ["H", 0.2615, 0.1458, 0.1795], ["H", 0.6785, 0.6103, 0.1908], ["H", 0.3764, 0.9421, 0.19], ["H", 0.4621, 0.3065, 0.8776], ["H", 0.5059, 0.4686, 0.8737], ["H", 0.1792, 0.8359, 0.9276], ["H", 0.7702, 0.3756, 0.8913]]}, "structure_after_r2scan": {"lattice_angstrom": [[11.0, 0.0, 0.0], [-5.5, 9.526, 0.0], [0.0, 0.0, 25.82]], "sites_fractional": [["Mo", 0.2222, 0.6713, 0.0474], ["S", 0.8901, 0.3372, 0.987], ["S", 0.8878, 0.3378, 0.1087], ["Mo", 0.3897, 0.006, 0.0474], ["S", 0.0529, 0.6683, 0.9879], ["S", 0.0551, 0.6706, 0.1081], ["Mo", 0.2224, 0.1742, 0.05], ["S", 0.8904, 0.8409, 0.9867], ["S", 0.8884, 0.8381, 0.108], ["Mo", 0.3894, 0.5062, 0.0474], ["S", 0.0573, 0.1733, 0.9883], ["S", 0.0536, 0.1723, 0.1097], ["Mo", 0.557, 0.8396, 0.047], ["S", 0.2214, 0.5042, 0.9871], ["S", 0.2233, 0.5066, 0.1084], ["Mo", 0.555, 0.3392, 0.0468], ["S", 0.2225, 0.0108, 0.9891], ["S", 0.2222, 0.0025, 0.1081], ["Mo", 0.7228, 0.6731, 0.0467], ["S", 0.3859, 0.3375, 0.9878], ["S", 0.3923, 0.3429, 0.1086], ["Mo", 0.8893, 0.0062, 0.0479], ["S", 0.5557, 0.6722, 0.9862], ["S", 0.5568, 0.6737, 0.1074], ["Mo", 0.723, 0.172, 0.0473], ["S", 0.3894, 0.8391, 0.9868], ["S", 0.3897, 0.8382, 0.1072], ["Mo", 0.8882, 0.5031, 0.0474], ["S", 0.556, 0.1725, 0.9865], ["S", 0.5562, 0.1728, 0.1077], ["Mo", 0.0548, 0.838, 0.0478], ["S", 0.7226, 0.5052, 0.9865], ["S", 0.7225, 0.5065, 0.1063], ["Mo", 0.0556, 0.3389, 0.0485], ["S", 0.7242, 0.0062, 0.9866], ["S", 0.7219, 0.0056, 0.1082], ["O", 0.757, 0.8016, 0.5248], ["Sr", 0.5874, 0.5707, 0.5687], ["Sr", 0.4795, 0.4647, 0.6988], ["O", 0.0973, 0.9242, 0.2794], ["O", 0.9339, 0.8611, 0.6832], ["O", 0.8492, 0.5315, 0.4906], ["O", 0.519, 0.2432, 0.2682], ["Sr", 0.428, 0.9748, 0.8632], ["Sr", 0.0087, 0.1233, 0.2512], ["O", 0.8877, 0.2473, 0.7643], ["O", 0.4729, 0.5257, 0.3358], ["O", 0.8119, 0.2984, 0.3384], ["O", 0.7903, 0.0535, 0.6664], ["Hf", 0.7071, 0.9278, 0.4866], ["Sr", 0.2402, 0.5852, 0.6348], ["O", 0.969, 0.4274, 0.6481], ["Hf", 0.3001, 0.4978, 0.8081], ["O", 0.8868, 0.7792, 0.8395], ["Sr", 0.8638, 0.7222, 0.2826], ["Sr", 0.6069, 0.0704, 0.2794], ["O", 0.3703, 0.476, 0.6216], ["O", 0.1577, 0.1137, 0.5428], ["O", 0.9372, 0.6266, 0.7618], ["Hf", 0.2379, 0.2839, 0.5937], ["O", 0.2073, 0.7351, 0.6999], ["Sr", 0.1866, 0.7496, 0.2881], ["Sr", 0.0351, 0.4848, 0.7361], ["O", 0.2166, 0.9735, 0.4615], ["O", 0.3087, 0.5679, 0.7368], ["Sr", 0.3499, 0.5894, 0.4939], ["Sr", 0.4319, 0.9746, 0.4188], ["Sr", 0.037, 0.2423, 0.486], ["O", 0.3531, 0.1476, 0.8534], ["O", 0.9879, 0.176, 0.3406], ["Sr", 0.0538, 0.6292, 0.8505], ["O", 0.2197, 0.2386, 0.4298], ["Sr", 0.3864, 0.4202, 0.2512], ["Hf", 0.8203, 0.1418, 0.3807], ["Sr", 0.7161, 0.3798, 0.2137], ["O", 0.3637, 0.3774, 0.524], ["O", 0.5668, 0.9909, 0.5039], ["Hf", 0.9726, 0.3955, 0.283], ["Sr", 0.0391, 0.5558, 0.5415], ["Sr", 0.6892, 0.5072, 0.8075], ["O", 0.3061, 0.7199, 0.5588], ["O", 0.6335, 0.4372, 0.6326], ["O", 0.8292, 0.2382, 0.2347], ["O", 0.5607, 0.8584, 0.7334], ["O", 0.7097, 0.674, 0.7384], ["Hf", 0.8768, 0.2324, 0.8395], ["O", 0.5555, 0.7656, 0.4484], ["Sr", 0.6982, 0.8573, 0.8368], ["Sr", 0.2213, 0.4028, 0.3625], ["O", 0.367, 0.9429, 0.2282], ["Hf", 0.3068, 0.0821, 0.2755], ["O", 0.0481, 0.7754, 0.5902], ["O", 0.4549, 0.0329, 0.6506], ["O", 0.0979, 0.4252, 0.8326], ["O", 0.0609, 0.1843, 0.6399], ["O", 0.4877, 0.5777, 0.8394], ["Sr", 0.0853, 0.011, 0.869], ["Sr", 0.6771, 0.2587, 0.5033], ["O", 0.6462, 0.5639, 0.2214], ["Hf", 0.9296, 0.8104, 0.7632], ["O", 0.1282, 0.4963, 0.459], ["Sr", 0.2758, 0.9182, 0.547], ["O", 0.8559, 0.0026, 0.4312], ["Sr", 0.2028, 0.943, 0.6722], ["O", 0.7103, 0.2232, 0.6015], ["O", 0.103, 0.5392, 0.3376], ["O", 0.2823, 0.3123, 0.778], ["Hf", 0.7258, 0.8517, 0.6978], ["Sr", 0.0358, 0.1515, 0.7308], ["O", 0.2748, 0.2132, 0.3173], ["Sr", 0.914, 0.767, 0.4682], ["Hf", 0.3182, 0.1912, 0.4829], ["O", 0.9325, 0.1052, 0.8691], ["O", 0.5416, 0.4019, 0.8887], ["Hf", 0.3598, 0.7906, 0.7497], ["Hf", 0.3475, 0.1604, 0.7797], ["O", 0.631, 0.9901, 0.363], ["O", 0.1823, 0.853, 0.8922], ["O", 0.3082, 0.7145, 0.8208], ["O", 0.4491, 0.1798, 0.5498], ["O", 0.142, 0.3836, 0.2593], ["O", 0.6731, 0.0818, 0.8381], ["Sr", 0.6461, 0.7628, 0.3648], ["Sr", 0.941, 0.4888, 0.4092], ["Sr", 0.5114, 0.3346, 0.3594], ["Sr", 0.8753, 0.6062, 0.6554], ["O", 0.1334, 0.996, 0.7671], ["Hf", 0.9056, 0.2305, 0.6138], ["Hf", 0.5235, 0.2251, 0.6198], ["O", 0.9415, 0.5474, 0.2534], ["O", 0.3523, 0.9821, 0.3306], ["O", 0.7677, 0.8901, 0.2704], ["Sr", 0.5833, 0.9461, 0.5992], ["O", 0.8718, 0.7456, 0.3751], ["O", 0.0915, 0.3607, 0.5695], ["O", 0.3345, 0.211, 0.6473], ["O", 0.8383, 0.0878, 0.5512], ["O", 0.8386, 0.2471, 0.4438], ["O", 0.4886, 0.2206, 0.4409], ["O", 0.3881, 0.9863, 0.7688], ["Sr", 0.9379, 0.9402, 0.5907], ["O", 0.5386, 0.2936, 0.7538], ["O", 0.6432, 0.7587, 0.6322], ["Sr", 0.6427, 0.1206, 0.7332], ["O", 0.832, 0.3967, 0.8648], ["O", 0.2468, 0.1741, 0.2112], ["Sr", 0.0857, 0.022, 0.3766], ["O", 0.8465, 0.9441, 0.7659], ["H", 0.7036, 0.8382, 0.2427], ["H", 0.2448, 0.1363, 0.1776], ["H", 0.6618, 0.6264, 0.1929], ["H", 0.3621, 0.9395, 0.191], ["H", 0.4661, 0.3057, 0.8789], ["H", 0.5066, 0.4668, 0.8767], ["H", 0.1608, 0.8271, 0.9279], ["H", 0.7513, 0.3648, 0.887]]}, "definitions": "The barrier for holes is the channel's valence edge less the insulator's, and that for electrons is the insulator's conduction edge less the channel's. By our own rule, the glass's valence edge passes over one filled level for every 20 anions, which in oxides usually puts it 0.2 to 0.7 eV under the highest, and with nitrogen can put it further. Its conduction edge passes over up to as many empty levels that are spread over fewer than ten atoms.", "notes_on_the_results": {"why_null": "Most of this design's stacks have no gap, so charge can cross their interfaces and pin the line-up. The mean barriers are left null, as are those of each stack with no gap."}, "run_times": ["r²SCAN and HSE06 on the channel in our DFT code, 2 runs (3 to 12 atoms): 8 to 30 s each on 16 vCPUs (AMD EPYC, Intel Xeon).", "melt, quench and vibrations of the glass with PET-MAD, 6 runs (99 atoms): 1,727 to 2,499 s each on 4 vCPUs (AMD EPYC).", "r²SCAN relaxation of the glass in our DFT code, 6 runs (99 atoms): 224 to 1,028 s each on 16 vCPUs (AMD EPYC, Intel Xeon).", "levels of the glass in our DFT code, once with HSE06 and twice with dielectric-dependent PBE0, 6 runs (99 atoms): 492 to 1,170 s each on 16 vCPUs (AMD EPYC, Intel Xeon).", "melt and quench of the film with PET-MAD, 16 runs (120 atoms): 1,386 to 1,909 s each on 4 vCPUs (AMD EPYC).", "relaxation of the sheet on the film with PET-MAD and D3, 16 runs (156 atoms): 379 to 689 s each on 4 vCPUs (AMD EPYC).", "r²SCAN+rVV10 relaxation of the stack in our DFT code, 16 runs (156 atoms): 99 to 565 s each on 16 vCPUs (AMD EPYC, Intel Xeon)."]}